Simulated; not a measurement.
{"conductor": "Ru (hcp)", "grain_boundary": "asymmetric 22° boundary (10 -9 -1 7)/(5 -11 6 7)", "guest": "O", "series": ["One O atom in each repeat of the asymmetric 22° boundary (10 -9 -1 7)/(5 -11 6 7) of Ru (hcp)"], "method_of_the_energies": "Plane-wave PAW DFT in our DFT code, at 0 K, without vibrations or spin–orbit coupling. The periodic cell has 272 atoms, and two boundaries about 16 Å apart, which an inversion makes alike. r²SCAN relaxed its atoms (to 0.015 eV/Å, on a coarser mesh, and without the program's test for saddles) and its third vector. The energies are single points on a mesh of 18 k-points in the whole zone, in a single layer along the normal, with a Gaussian smearing of 0.15 eV extrapolated to none, and with the search for lower electronic states on. Those in PBEsol and RPBE are on r²SCAN's structures, scaled evenly to each method's own bulk volume. The plane waves fade out smoothly around 540 eV in r²SCAN, 510 eV in PBEsol and 510 eV in RPBE. The segregation energy is the cost of moving the guest to the boundary from the perfect crystal, so a negative one favours the boundary. In the perfect crystal the guest has the lowest of 3 forms that r²SCAN relaxed, in holes that a learned potential proposed or in an atom's place. That cell is fixed, and has 144 sites and 66 k-points. Any of the host's atoms that are gained or lost count at the bulk's energy. The clean boundary has the same cutoffs and k-points.", "method_of_the_resistance": "Landauer transmission at zero bias between two semi-infinite perfect crystals, from plane-wave PAW DFT in our DFT code, in r²SCAN, PBEsol and LAK (the meta-GGA of Lebeda, Aschebrock and Kümmel), all on one structure. The junction's potential comes from a slab of 400 atoms, with about 15 Å or more of each crystal, k-points that span 38 Å or more, a Gaussian smearing of 0.1 eV and no search for lower electronic states. Each crystal's potential comes from a bulk run of its own. The plane waves fade out smoothly around 540 eV in r²SCAN, 510 eV in PBEsol and 570 eV in LAK. The conductance per area, G, is averaged over the electrons' energies at 300 K, with the atoms at rest, and is summed over 50 inequivalent k-points in r²SCAN, on a fixed mesh of 12×8. With G₁ and G₂ the perfect crystals' ballistic conductances, the specific resistance is 1/G − (1/G₁ + 1/G₂)/2, a formula that takes the arriving electrons' directions to be randomised. 1 fΩ m² is 10⁻¹⁵ Ω m². The junction is one boundary of the periodic cell, cut midway to the next on each side, and not relaxed again. The program's second, refined self-consistent run was left out.", "structure_found_by": "The clean boundary is the lowest that r²SCAN relaxed after a search on learned potentials. The learned potential PET-MAD relaxed one O atom in each of 159 of the boundary's holes, which gave 136 unlike sites that lie within 4 Å of its plane and beside a disturbed atom. This series takes that potential's three lowest, and others spread evenly over its ranks. This one was number 2 from the lowest, and r²SCAN relaxed it, with no annealing. The guests repeat with the cell.", "tests": "For three lone O and C atoms at such boundaries in Ru and Cu, finer meshes at the boundary changed the segregation energy by at most 0.025 eV (2.5%). A finer sum over k-points, with 15 Å of each crystal in place of 11, changed the added resistance by at most 3% of itself. Thicker grains weren't tested with a guest. Without one, grains about 1.7 times as thick changed the resistance by 7% in MoSi2, by 4% in Cu and by under 2% in seven other conductors. On 15 ordered grain boundaries in 11 conductors, 25 Å of each crystal in the slab changed the resistance by at most 0.5%. As a second code, SIESTA with TBtrans repeated 21 of our smaller general boundaries and faults in PBEsol, on the same structures and by the same formula. Of those, 9 had guests, and all were drawn at random. Our DFT code's whole resistance differed from SIESTA's by a median 0.9%, and by at most 19%.", "lab_check": "We found no usable measurement of what a known amount of an impurity adds to a boundary's resistance. On elemental metals' clean boundaries this method missed its lab check, as in earlier studies, since real polycrystals resisted up to several times as much. These energies haven't been compared with measurements.", "geometry": {"chosen": "At random, from the boundaries with unlike planes on the two sides that fit a small periodic cell, are turned by over 15° and lie over 10° from a symmetric one. It stands for a general boundary, but isn't a draw from a real film's.", "lower grain": {"plane": "(10 -9 -1 7)", "along_x": "[-1 -4 5 -3]"}, "upper grain": {"plane": "(5 -11 6 7)", "along_x": "[-4 -1 5 -3]"}, "disorientation_deg": 22, "that_smallest_equivalent_rotation's_axis_from_the_boundary's_normal_deg": 68, "largest_strain_of_either_grain_in_the_plane_percent": 0.0, "r²SCAN_lattice_constants_A": [2.704, 2.704, 4.262]}, "guests_per_nm2": 0.84, "segregation_energy_eV": {"r²SCAN": -2.48, "PBEsol": -2.51, "RPBE": -2.31}, "resistance": {"r²SCAN": {"specific_resistance_fOhm_m2": 0.69, "conductance_per_fOhm_m2": 0.7578, "perfect_crystal's_ballistic_conductance_per_fOhm_m2": {"lower grain": 1.57, "upper grain": 1.61}, "percent_of_channels_reflected": {"lower grain": 51.8, "upper grain": 52.9}, "percent_that_must_reflect_for_want_of_a_channel_at_the_same_wavevector_of_this_cell": {"lower grain": 2.0, "upper grain": 4.0}, "change_in_the_resistance_on_every_other_k_point_percent": -0.3}, "PBEsol": {"specific_resistance_fOhm_m2": 0.693, "conductance_per_fOhm_m2": 0.7543, "perfect_crystal's_ballistic_conductance_per_fOhm_m2": {"lower grain": 1.56, "upper grain": 1.6}, "percent_of_channels_reflected": {"lower grain": 51.7, "upper grain": 52.8}, "percent_that_must_reflect_for_want_of_a_channel_at_the_same_wavevector_of_this_cell": {"lower grain": 2.0, "upper grain": 5.0}, "change_in_the_resistance_on_every_other_k_point_percent": -0.3}, "LAK": {"specific_resistance_fOhm_m2": 0.696, "conductance_per_fOhm_m2": 0.7553, "perfect_crystal's_ballistic_conductance_per_fOhm_m2": {"lower grain": 1.57, "upper grain": 1.61}, "percent_of_channels_reflected": {"lower grain": 52.0, "upper grain": 53.1}, "percent_that_must_reflect_for_want_of_a_channel_at_the_same_wavevector_of_this_cell": {"lower grain": 2.0, "upper grain": 4.0}, "change_in_the_resistance_on_every_other_k_point_percent": -0.1}}, "its_range_across_methods_as_percent_of_their_mean": 0.8, "resistivity_that_one_such_boundary_across_a_line_every_10_nm_would_add_uOhm_cm": {"r²SCAN": 6.9, "PBEsol": 6.93, "LAK": 6.96}, "the_clean_boundary": {"r²SCAN_energy_J_m2": 2.03, "specific_resistance_fOhm_m2": {"r²SCAN": 0.662, "PBEsol": 0.668, "LAK": 0.664}}, "added_resistance": {"fOhm_m2": {"r²SCAN": 0.028, "PBEsol": 0.025, "LAK": 0.032}, "as_percent_of_the_clean": {"r²SCAN": 4.3, "PBEsol": 3.8, "LAK": 4.8}, "agreement": "Every method has the resistance rise.", "fOhm_m2_on_every_other_k_point": {"r²SCAN": 0.028, "PBEsol": 0.026, "LAK": 0.032}}, "the_boundary": {"about": "In r²SCAN, against the perfect crystal with as many atoms. An atom is disturbed if its dozen or so nearest neighbours lie, as a root mean square, over 0.26 Å from their places on either side. Those counts, the distances and the holes are of the host's atoms alone. A guest's neighbours reach to 1.25 times its shortest bond to another element, allowing for the atoms' sizes.", "guests": [{"height_over_the_boundary's_plane_A": 0.0, "neighbours_A": [["Ru", 1.97], ["Ru", 2.0], ["Ru", 2.06], ["Ru", 2.11]], "Voronoi_volume_A3": 11.6, "Bader_charge_e": -1.0}], "the_guest_in_the_bulk": {"sort": "an added atom", "neighbours_A": [["Ru", 1.88], ["Ru", 1.91], ["Ru", 1.91], ["Ru", 1.91]], "Voronoi_volume_A3": 9.9, "Bader_charge_e": -0.98}, "farthest_that_a_host_atom_moved_A": 0.54, "with_the_guests": {"repeat's_area_A2": 118.5, "excess_volume_A3_per_A2": 0.33, "disturbed_atoms_per_nm2": 32.9, "thickness_of_their_layer_A": 5.0, "change_in_pairs_within_3.24_A_per_nm2": {"Ru–Ru": -16.9}, "shortest_distances_A": {"Ru–Ru": {"here": 2.38, "in_the_bulk": 2.64}}, "roomiest_hole's_distance_to_its_atoms_A": {"here": 2.12, "in_the_bulk": 1.89}}, "clean": {"repeat's_area_A2": 118.5, "excess_volume_A3_per_A2": 0.27, "disturbed_atoms_per_nm2": 32.1, "thickness_of_their_layer_A": 5.0, "change_in_pairs_within_3.24_A_per_nm2": {"Ru–Ru": -13.5}, "shortest_distances_A": {"Ru–Ru": {"here": 2.38, "in_the_bulk": 2.64}}, "roomiest_hole's_distance_to_its_atoms_A": {"here": 2.12, "in_the_bulk": 1.89}}}, "structure": {"repeat_in_the_plane_A": [[8.3278, 0.0, 0.0], [3.4715, 14.2352, 0.0]], "lower_crystal": {"fills_the_heights_below_A": 0.0, "vectors_A": [[-8.3278, 0.0, 0.0], [-3.4715, -14.2352, 0.0], [-2.1951, 1.5626, 0.2277]], "atoms_A": [["Ru", 7.104, 7.653, -0.095], ["Ru", 6.452, 6.411, 2.144]]}, "atoms_between_A": [["Ru", 4.683, 6.59, 0.105], ["Ru", 4.899, 9.224, 0.158], ["Ru", 2.496, 8.149, 0.327], ["Ru", 2.719, 10.787, 0.378], ["Ru", 8.651, 9.706, 0.544], ["Ru", 8.856, 12.343, 0.58], ["Ru", 6.453, 11.281, 0.791], ["Ru", 6.644, 13.902, 0.819], ["Ru", 4.237, 12.835, 1.028], ["Ru", 0.978, 1.229, 1.041], ["Ru", 6.918, 0.149, 1.228], ["Ru", 7.126, 2.797, 1.265], ["Ru", 4.713, 1.711, 1.453], ["Ru", 4.908, 4.348, 1.456], ["Ru", 2.501, 3.286, 1.688], ["Ru", 2.723, 5.934, 1.752], ["Ru", 8.644, 4.866, 1.922], ["Ru", 8.854, 7.512, 1.965], ["Ru", 6.438, 6.409, 2.093], ["Ru", 6.675, 9.024, 2.152], ["Ru", 4.27, 7.98, 2.388], ["Ru", 4.467, 10.621, 2.452], ["Ru", 10.385, 9.552, 2.65], ["Ru", 10.617, 12.194, 2.703], ["Ru", 8.219, 11.048, 2.792], ["Ru", 8.45, 13.728, 2.854], ["Ru", 6.011, 12.665, 3.075], ["Ru", 2.73, 1.051, 3.102], ["Ru", 8.9, 2.639, 3.321], ["Ru", 0.355, -0.004, 3.36], ["Ru", 6.635, 4.207, 3.444], ["Ru", 6.494, 1.546, 3.537], ["Ru", 4.245, 3.092, 3.689], ["Ru", 4.497, 5.707, 3.735], ["Ru", 2.103, 4.687, 3.992], ["Ru", 2.264, 7.331, 4.02], ["Ru", 8.152, 6.26, 4.15], ["Ru", 8.409, 8.882, 4.321], ["Ru", 6.026, 7.731, 4.341], ["Ru", 6.219, 10.368, 4.356], ["Ru", 3.784, 9.394, 4.674], ["Ru", 4.053, 12.013, 4.771], ["Ru", 7.807, 12.37, 4.933], ["Ru", 9.981, 10.966, 5.014], ["Ru", 10.127, 13.545, 5.055], ["Ru", 4.485, 0.838, 5.086], ["Ru", 5.621, 14.04, 5.394], ["Ru", 2.329, 2.393, 5.406], ["Ru", 8.342, 4.09, 5.474], ["Ru", 8.283, 1.517, 5.611], ["Ru", 6.031, 2.975, 5.618], ["Ru", 4.013, 7.107, 5.909], ["Ru", 3.852, 4.414, 5.954], ["Ru", 6.223, 5.525, 6.168], ["Ru", 9.691, 6.322, 6.243], ["Ru", 10.189, 8.884, 6.459], ["Ru", 5.714, 9.013, 6.491], ["Ru", 6.006, 11.661, 6.599], ["O", 7.568, 0.108, 6.781], ["Ru", 7.83, 8.03, 6.967], ["Ru", 3.545, 10.784, 7.049], ["Ru", 7.99, 13.407, 7.098], ["Ru", 1.599, 4.037, 7.322], ["Ru", 5.114, 1.702, 7.475], ["Ru", 4.244, 13.29, 7.526], ["Ru", 8.298, 10.789, 7.596], ["Ru", 7.257, 3.372, 7.824], ["Ru", 3.362, 5.798, 7.941], ["Ru", 2.706, 0.853, 7.973], ["Ru", 3.897, 8.408, 8.166], ["Ru", 7.927, 5.816, 8.236], ["Ru", 10.174, 12.482, 8.257], ["Ru", 3.553, 3.278, 8.601], ["Ru", 5.87, 10.122, 8.675], ["Ru", 7.349, 0.837, 8.697], ["Ru", 9.809, 7.516, 8.713], ["Ru", 5.56, 5.006, 8.944], ["Ru", 6.488, 12.62, 9.002], ["Ru", 10.452, 10.039, 9.113], ["Ru", 1.065, 2.53, 9.286], ["Ru", 6.114, 7.563, 9.342], ["Ru", 4.974, 0.046, 9.493], ["Ru", 4.095, 11.738, 9.649], ["Ru", 1.711, 5.085, 9.739], ["Ru", 8.079, 9.242, 9.813], ["Ru", 5.717, 2.558, 9.915], ["Ru", 1.285, 0.054, 10.057], ["Ru", 3.722, 6.773, 10.22], ["Ru", 8.691, 11.761, 10.259], ["Ru", 7.664, 4.227, 10.384], ["Ru", 4.332, 9.28, 10.6], ["Ru", 3.269, 1.715, 10.626], ["Ru", 8.287, 6.772, 10.746], ["Ru", 10.654, 13.457, 10.77], ["Ru", 3.93, 4.243, 11.017], ["Ru", 6.305, 10.978, 11.073], ["Ru", 7.853, 1.734, 11.246], ["Ru", 10.254, 8.448, 11.263], ["Ru", 5.896, 5.948, 11.463], ["Ru", 6.95, 13.497, 11.483], ["Ru", 10.889, 10.98, 11.658], ["Ru", 1.508, 3.433, 11.735], ["Ru", 6.528, 8.46, 11.867], ["Ru", 5.457, 0.932, 11.987], ["Ru", 4.535, 12.665, 12.169], ["Ru", 2.162, 5.974, 12.181], ["Ru", 8.487, 10.15, 12.367], ["Ru", 6.111, 3.47, 12.393], ["Ru", 1.715, 0.941, 12.605], ["Ru", 4.133, 7.67, 12.672], ["Ru", 9.149, 12.678, 12.805], ["Ru", 8.08, 5.161, 12.877], ["Ru", 4.771, 10.197, 13.069], ["Ru", 3.7, 2.647, 13.104], ["Ru", 8.725, 7.687, 13.277], ["Ru", 7.646, 0.137, 13.319], ["Ru", 4.359, 5.176, 13.517], ["Ru", 6.739, 11.879, 13.56], ["Ru", 8.302, 2.671, 13.748], ["Ru", 2.363, 9.372, 13.767], ["Ru", 3.924, 0.169, 13.984], ["Ru", 6.326, 6.868, 13.992], ["Ru", 3.012, 11.896, 14.183], ["Ru", 1.947, 4.361, 14.243], ["Ru", 6.967, 9.395, 14.405], ["Ru", 5.895, 1.86, 14.472], ["Ru", 2.589, 6.895, 14.656], ["Ru", 4.988, 13.586, 14.689], ["Ru", 6.547, 4.39, 14.89], ["Ru", 8.936, 11.085, 14.9], ["Ru", 2.173, 1.879, 15.111], ["Ru", 4.559, 8.584, 15.147], ["Ru", 9.587, 13.611, 15.33], ["Ru", 8.512, 6.074, 15.37], ["Ru", 5.211, 11.11, 15.563], ["Ru", 4.142, 3.57, 15.611]], "upper_crystal": {"fills_the_heights_above_A": 15.694, "vectors_A": [[-8.3278, 0.0, 0.0], [-3.4715, -14.2352, 0.0], [-4.3766, -2.5046, 0.2277]], "atoms_A": [["Ru", 10.695, 9.373, 13.778], ["Ru", 9.165, 8.602, 15.789]]}}, "run_times": ["relaxations of the guest in the boundary's holes, on the learned potential PET-MAD (272 atoms): 1,185 s on 32 vCPUs (AMD EPYC).", "r²SCAN relaxation of the boundary with its guest, in our DFT code (272 atoms): 24 s on one H200.", "r²SCAN single points of the grains' perfect crystals, in our DFT code, 2 runs (2 atoms): 7 to 12 s each on one H200.", "r²SCAN relaxation of the clean boundary, in our DFT code (270 atoms): 11 s on one H200.", "relaxations of the guest in the perfect crystal's holes, on the learned potential PET-MAD (145 atoms): 95 s on 16 vCPUs (Intel Xeon).", "r²SCAN relaxation of the guest in the perfect crystal, in our DFT code, 3 runs (144 to 145 atoms): 184 to 344 s each on 16 vCPUs (AMD EPYC).", "r²SCAN single point of the perfect supercell, in our DFT code (144 atoms): 56 s on 16 vCPUs (AMD EPYC).", "r²SCAN single point of the guest in the perfect crystal, in our DFT code (145 atoms): 90 s on one H200.", "r²SCAN single point of the perfect supercell, in our DFT code (144 atoms): 72 s on one H200.", "PBEsol relaxation of the bulk, in our DFT code (2 atoms): 8 s on 16 vCPUs (AMD EPYC).", "PBEsol single point of the guest in the perfect crystal, in our DFT code (145 atoms): 56 s on one H200.", "PBEsol single point of the perfect supercell, in our DFT code (144 atoms): 40 s on one H200.", "RPBE relaxation of the bulk, in our DFT code (2 atoms): 9 s on 16 vCPUs (AMD EPYC).", "RPBE single point of the guest in the perfect crystal, in our DFT code (145 atoms): 57 s on one H200.", "RPBE single point of the perfect supercell, in our DFT code (144 atoms): 44 s on one H200.", "r²SCAN single point of the bicrystal with its guests, in our DFT code (272 atoms): 162 s on one H200.", "PBEsol single point of the bicrystal with its guests, in our DFT code (272 atoms): 92 s on one H200.", "PBEsol single points of the grains' perfect crystals, in our DFT code (2 atoms): 11 s on one H200.", "RPBE single point of the bicrystal with its guests, in our DFT code (272 atoms): 89 s on one H200.", "RPBE single points of the grains' perfect crystals, in our DFT code (2 atoms): 26 s on one H200.", "r²SCAN single point of the bicrystal, in our DFT code (270 atoms): 165 s on one H200.", "PBEsol single point of the bicrystal, in our DFT code (270 atoms): 92 s on one H200.", "RPBE single point of the bicrystal, in our DFT code (270 atoms): 92 s on one H200.", "r²SCAN transmission in our DFT code, 2 runs (399 to 400 atoms): 454 to 459 s each on one H200.", "PBEsol transmission in our DFT code, 2 runs (399 to 400 atoms): 401 to 405 s each on one H200.", "LAK transmission in our DFT code, 2 runs (399 to 400 atoms): 494 to 567 s each on one H200.", "r²SCAN relaxation of the boundary with its guests taken out again, in our DFT code (270 atoms): 28 s on one H200."]}